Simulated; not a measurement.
{"title": "A matched pair for the selective deposition of HfO₂: HfCp(NMe₂)₃, with no inhibitor, on Cu(111) and on TiO₂", "precursor": "HfCp(NMe₂)₃ [(cyclopentadienyl)tris(dimethylamido)hafnium]", "series": ["Selective deposition: each precursor, with no inhibitor, on two surfaces. The first is bare Cu(111), and the second is amorphous TiO₂ with 4.1 OH per nm²", "Selective deposition: HfCp(NMe₂)₃ [(cyclopentadienyl)tris(dimethylamido)hafnium], with no inhibitor, on two surfaces. The first is bare Cu(111), and the second is each member in turn"], "method": "Plane-wave PAW DFT, on periodic slabs. Learned potentials quenched any glass and proposed the poses and paths, and r²SCAN+rVV10 refined the lowest, so it gives the structures, bond lengths and charges. The other functionals' energies are single points on those structures, with hybrids only where the slab has a gap. A lower pose or path may exist, and only a few sorts of first reaction were searched.", "known_errors": "Such calculations failed our test of whether they predict a measured selectivity. A kinetic rule, which we fixed beforehand, turned their energies into a call of growth on one surface, on the other, or with no selectivity. It was right for 22 of 50 published cases (44%), where always saying “no selectivity” is right for 25. Of the 25 selective cases it got 6 and had 3 backwards, and it called 9 of the other 25 selective. Where all the functionals agreed it was right for 19 of 38. On 24 further cases it got 11, as does that same guess. This tests the slabs, the energies and that rule together, and says nothing of any one energy's accuracy. The simpler comparisons of rates that are given here weren't tested themselves, and neither they nor the methods' agreement should be read as a forecast of whether or where a film grows. Each surface is one small, ideal patch, which is taken to stay as it is. A rate is that of the most reactive site that was found, however scarce, so a face with few such sites can seem as reactive as one with many. Steps, grain boundaries, dirt, later reactions, the precursor's decomposition in the gas and the growth of nuclei are left out, so a ratio of first steps' rates isn't a film's selectivity. This method's transition states missed our check against measurements: r²SCAN+rVV10 put 18 of 19, mostly of small molecules on silicon and metals, lower against the gas than experiments do, and was off by 0.38 eV on average (76% of their mean size, or 3.7 decades in a rate at 250 °C), and rev-vdW-DF2 by 0.30 eV (59%). A second check judged r²SCAN+rVV10's mean errors by pass marks that we fixed beforehand. Its measurements are mostly of small molecules, and its desorptions mostly of weakly bound ones, near 200 K. The 55 free-energy barriers to desorption from metals were 22% off, mostly too high, which passes, but is no better than guessing one value for all (rev-vdW-DF2 was 30% off, mostly too low, and misses). Without Au and Ag r²SCAN+rVV10's error is 32%, which would miss. The 31 on bare oxides and graphite were 18% off, which passes (rev-vdW-DF2 was 29% off, and misses). The 20 prefactors of desorption were 1.5 decades off, mostly too high, which only just passes, but is no better than guessing one value for all. The 16 free-energy barriers to a first reaction on metals were 26% off, mostly too low, which misses (rev-vdW-DF2 was 26% off, mostly too low, and misses). The 14 free-energy barriers to a layer's decomposition on metals were 51% off, mostly too high, which misses, and is no better than guessing one value for all (rev-vdW-DF2 was 50% off, and misses). The worst was four times too high, in a perfect layer that left its fragments no free site, and 3 more layers gave no value. The 10 chances that a precursor reacts at a collision were 4.2 decades off, too high in 8, which misses, and is no better than guessing one value for all (rev-vdW-DF2 was 4.0 decades off, too high in 8, and misses). About half of those references are our estimates from the dose that saturates a face, whereas the calculation is for its best site. The 12 chances that H₂ or CH₄ reacts at a collision with a metal were 1.6 decades off, too high in 12, which passes (rev-vdW-DF2 was 1.0 decades off, too high in 10, and passes). The 43 full layers' densities were 27% off, which misses. On metals the outcome was right for 42 of 43 molecules that react on heating, and 18 of 27 that leave whole, which misses. Another 5 of its slowest cases hadn't ended. No rate was checked for a precursor of Mo, Ru or Hf, on a native oxide, or for any precursor on a layer.", "definitions": "Energies are electronic ones, in eV, with no zero-point term. A binding energy, a top and a reaction energy count from the surface and the molecule apart, and are negative where they lie lower. A reaction's top is its highest saddle, or what stands in for one, and its products may lie higher still. Its barrier is that top above the whole molecule's bound state, as it's given. No barrier was searched between that state and the gas or a path's start, so the desorption barrier is taken as the binding's size. A reaction's values are those of the site where its path was followed, and its product may lie lower at another. A table of the fastest reaction's rates takes each method's own fastest at each temperature. A star marks what is bound to the surface, and ·H a molecule or ligand that has taken up a hydrogen.", "rates": {"about": "Rates are by transition-state theory, from each named method's energies on r²SCAN+rVV10's structures, with a value for each temperature. The spread is the range of the methods' logarithms. rev-vdW-DF2 and optB88-vdW are close kin, so their agreement shows little. Gases are ideal, with their translation, rigid rotation, symmetry number and spin. Calculated vibrations are r²SCAN+rVV10's harmonic ones, of the whole molecule and of the surface's light atoms that it engages. A small imaginary one counts as real, and any under 50 cm⁻¹ is raised to that. Estimated vibrations come from a rule of ours, which turns a gas's rigid motions into soft vibrations and is fitted to calculated ones, so their prefactors are only typical ones. On 919 calculated states, most of them outside that fit, it misses the free energy's thermal part by 12% on average (about 13-fold in a rate at 280 °C), and by far more with bulky ligands, so it's shifted to match a like calculated state where there is one. Every site is taken to cover 0.2 nm², to match the calculated one, to ignore its neighbours and to trap each molecule that strikes it while it's empty. Desorption follows from that by detailed balance. “At once” marks a constant over kT/h, about 10¹³ s⁻¹, where this theory fails and no spread is given. A reaction's rate is how fast an unreacted site is converted for good, if that were its only reaction. A product can fall back until its by-product leaves, or until a further step uses it up, which is assumed to take a second. Only the time that a site spends unreacted is counted, so a rate can exceed that step's. A reaction with no barrier, whose product lies below the bound molecule, is taken straight from the gas, with no wait as that molecule, so its rate is an upper limit. An H atom that splits off an arriving molecule on a metal is assumed not to return. The rate includes the wait for a molecule, so it can't exceed the collisions, and methods that all reach that limit may still differ on the barrier. Tunnelling, other conformers and a weakly bound molecule's free gliding are left out, so the spread isn't the whole error. These are single steps on an ideal face, and not rates of growth.", "celsius": [150, 250, 350], "pressures_Pa": {"precursor": 10}}, "surfaces": {"Cu(111)": {"is": "bare Cu(111)", "work_function_eV": {"r²SCAN+rVV10": 4.93}}, "TiO₂": {"is": "amorphous TiO₂ with 4.1 OH per nm²", "note": "This is one patch of 1.5 nm² of one glass, whose sites differ from each other and from other patches'. It has a hollow about 5 Å deep. In r²SCAN+rVV10 its three water molecules gain 1.35, 1.05 and 0.44 eV in turn, so the last is too weakly bound to stay even in moist air, and the second would probably desorb in a hot, dry reactor.", "slab's_band_edges_from_the_vacuum_eV": {"r²SCAN+rVV10": {"highest_filled": -7.81, "lowest_empty": -4.6}, "HSE06-D3(BJ)": {"highest_filled": -8.55, "lowest_empty": -4.15}}}}, "precursor_on_the_clean_surfaces": {"Cu(111)": {"cell": "0.88 nm², 64 atoms before the gas, 4×4 k-points and 510 eV", "doubts": ["Some of these results are doubtful; see the notes after them."], "whole_molecule": {"held_by": "3 bonds between its N and the face's Cu and 3 bonds between its Hf and the face's Cu", "shortest_distances_Å": {"its N to the face's Cu": 2.24, "its Hf to the face's Cu": 3.09}, "its_most_stretched_bond": "Hf–N, by 4%", "bader_charge_of_the_bound_molecule_e": 0.0, "binding_energy_eV": {"r²SCAN+rVV10": -1.37, "rev-vdW-DF2": -0.8, "optB88-vdW": -1.01, "spread": "0.57 eV (42%)"}, "vibrations": "calculated", "desorption": {"log10_prefactor_per_second_at_250_C": 21.4, "log10_rate_constant_per_second": {"r²SCAN+rVV10": [5.9, 8.9, 10.8], "rev-vdW-DF2": [12.6, "at once", "at once"], "optB88-vdW": [10.1, 12.3, "at once"], "spread": [6.7, null, null]}}}, "fastest_reaction_by_r²SCAN+rVV10_at_250_C": {"equation": "HfCp(NMe₂)₃ → C₁₁H₂₂HfN₃* + H*, by C–H scission", "doubts": ["Some of these results are doubtful; see the notes after them."], "sort": "scission of one of its C–H bonds", "lengths_at_its_top_Å": {"C–H, parting": 1.83}, "bader_charge_of_the_gas's_atoms_at_its_end_e": 0.03, "barrier_eV": {"r²SCAN+rVV10": 0.72, "rev-vdW-DF2": 0.46, "optB88-vdW": 0.47, "spread": "0.26 eV (36%)"}, "top_eV": {"r²SCAN+rVV10": -0.64, "rev-vdW-DF2": -0.34, "optB88-vdW": -0.53, "spread": "0.30 eV (47%)"}, "reaction_energy_eV": {"r²SCAN+rVV10": -0.87, "rev-vdW-DF2": -0.5, "optB88-vdW": -0.7, "spread": "0.37 eV (43%)"}, "vibrations": "calculated", "log10_prefactor_per_second_at_250_C": 15.0, "notes_on_the_results": {"doubts": ["By r²SCAN+rVV10 at 250 °C its H could return within a second, so its rate holds only if that H is carried off."]}}, "log10_rate_of_the_fastest_reaction_per_site_per_second": {"r²SCAN+rVV10": [4.1, 3.9, 3.3], "rev-vdW-DF2": [2.5, 1.6, 0.9], "optB88-vdW": [4.0, 3.3, 2.5], "spread": [1.6, 2.3, 2.4]}, "other_reactions": [{"equation": "HfCp(NMe₂)₃ → Hf(C₅H₅)(NMe₂)₂* + NMe₂*", "doubts": ["Some of these results are doubtful; see the notes after them."], "r²SCAN+rVV10": {"top_eV": -0.77, "reaction_energy_eV": -1.3}, "notes_on_the_results": {"doubts": ["At 250 °C its product mostly falls back.", "On its path the molecule comes near its periodic image, so the values include that contact."]}}, {"equation": "HfCp(NMe₂)₃ → Hf(NMe₂)₃* + C₅H₅*", "doubts": ["Some of these results are doubtful; see the notes after them."], "r²SCAN+rVV10": {"top_eV": -0.23, "reaction_energy_eV": -1.75}, "notes_on_the_results": {"doubts": ["Another proposed path, which might be lower, came to nothing in DFT.", "On its path the molecule comes near its periodic image, so the values include that contact.", "Its reaction energy is that of a lower form of the product, to which no way was calculated."]}}], "notes_on_the_results": {"doubts": ["The bound molecule comes within 2.3 Å of its periodic image, so its energy includes that contact."]}}, "TiO₂": {"cell": "1.46 nm², 117 atoms before the gas, 1×1 k-points and 540 eV", "doubts": ["Some of these results are doubtful; see the notes after them."], "whole_molecule": {"held_by": "1 bond between its N and the face's Ti and 2 bonds between its Hf and the face's O", "shortest_distances_Å": {"its N to the face's Ti": 2.02, "its Hf to the face's O": 2.25}, "its_most_stretched_bond": "Hf–N, by 24%", "bader_charge_of_the_bound_molecule_e": 0.33, "binding_energy_eV": {"r²SCAN+rVV10": -1.87, "rev-vdW-DF2": -1.44, "optB88-vdW": -1.85, "HSE06-D3(BJ)": -1.97, "spread": "0.53 eV (28%)"}, "vibrations": "calculated", "desorption": {"log10_prefactor_per_second_at_250_C": 22.1, "log10_rate_constant_per_second": {"r²SCAN+rVV10": [1.7, 5.6, 8.2], "rev-vdW-DF2": [6.8, 9.7, 11.7], "optB88-vdW": [1.9, 5.8, 8.4], "HSE06-D3(BJ)": [0.4, 4.6, 7.4], "spread": [6.4, 5.1, 4.3]}}}, "fastest_reaction_by_r²SCAN+rVV10_at_250_C": {"equation": "O–H* + HfCp(NMe₂)₃ → O–Hf(C₅H₅)(NMe₂)₂* + HNMe₂", "doubts": ["Some of these results are doubtful; see the notes after them."], "sort": "exchange of its NMe₂ with the face's O–H", "reaction_energy_with_the_by_product_in_the_gas_eV": {"r²SCAN+rVV10": -1.85, "rev-vdW-DF2": -1.56, "optB88-vdW": -1.82, "HSE06-D3(BJ)": -2.03, "spread": "0.47 eV (25%)"}, "desorption_barrier_of_the_by_product_eV": {"r²SCAN+rVV10": 1.52, "rev-vdW-DF2": 1.35, "optB88-vdW": 1.52, "HSE06-D3(BJ)": 1.51, "spread": "0.17 eV (11%)"}, "vibrations": "calculated", "notes_on_the_results": {"doubts": ["No barrier was found on the path to its product, so its rate is an upper limit."]}}, "log10_rate_of_the_fastest_reaction_per_site_per_second": {"r²SCAN+rVV10": [4.1, 4.1, 4.0], "rev-vdW-DF2": [4.1, 4.1, 4.0], "optB88-vdW": [4.1, 4.1, 4.0], "HSE06-D3(BJ)": [4.1, 4.1, 4.0], "spread": [0.0, 0.0, 0.0]}, "other_reactions": [{"equation": "HfCp(NMe₂)₃ → Hf(C₅H₅)(NMe₂)₂* + NMe₂*", "doubts": ["Some of these results are doubtful; see the notes after them."], "r²SCAN+rVV10": {"top_eV": -1.71, "reaction_energy_eV": -1.96}, "notes_on_the_results": {"doubts": ["At 250 °C its product mostly falls back.", "One of its bonds parts where no saddle was located, so its saddle is that of another stage."]}}], "notes_on_the_results": {"doubts": ["The bound molecule has a bond far longer than in the gas (Hf–N, by 24%), so it's only loosely called whole."]}}}, "comparison": {"about": "These are calculated steps on ideal slabs, and no forecast of whether or where a film grows, even where the methods agree. A rule that we built on such steps called 22 of 50 published cases of selective deposition rightly (44%), where always saying “no selectivity” gets 25. What follows comes from the same states as the rates above. The precursor's uptake is how often an empty site gains it for at least a second. Where the bound molecule stays that long, every collision is assumed to count, less any that a calculated saddle before that state turns back. Otherwise it's the collisions times the chance of its likeliest reaction that leaves its central atom there. It has a range where a product can fall back or carry that atom off, or where the whole molecule, if it ignored its neighbours, would fill most sites but leaves within a second, as the further step that uses that state up takes a second or no time. Where r²SCAN+rVV10 has a by-product leave within that second, its calculated exit is the further step, and gives no range.", "log10_of_the_precursor's_uptake_on_Cu(111)_over_that_on_TiO₂": {"r²SCAN+rVV10": [0.0, -0.1, -0.8], "rev-vdW-DF2": [-1.6, -2.5, -3.1], "optB88-vdW": [-0.1, -0.8, -1.6], "spread": [1.6, 2.4, 2.3]}, "at_250_C": "By r²SCAN+rVV10, on Cu(111) the precursor is taken up by reacting (HfCp(NMe₂)₃ → C₁₁H₂₂HfN₃* + H*, by C–H scission), at about 10^4 s⁻¹. On Cu(111) that holds only if the H that it loses doesn't return, which is unlikely unless it reacts further, as the step is uphill in free energy even with that H gone as H₂. On TiO₂ the precursor is taken up by reacting (O–H* + HfCp(NMe₂)₃ → O–Hf(C₅H₅)(NMe₂)₂* + HNMe₂), at about 10^4 s⁻¹. On TiO₂ DFT didn't search for a barrier on the way to that path's start, so the rate may be too high. Its calculated uptake is within tenfold on the two by r²SCAN+rVV10 and optB88-vdW, but at least tenfold faster on TiO₂ by rev-vdW-DF2. It's over 1 s⁻¹ on both by all 3 methods."}, "run_times": {"about": "Measured hours of all the calculations that this pair draws on, most of which other records share. A card is a GPU.", "programs": ["dft", "dft", "PET-MAD-S 1.6.0", "dft-python", "simple-dftd3 1.7"], "r²SCAN+rVV10": {"core_hours": 990.97}, "rev-vdW-DF2": {"core_hours": 47.02}, "optB88-vdW": {"core_hours": 42.6}, "HSE06-D3(BJ)": {"core_hours": 0.07, "card_hours": 0.05}, "searches, and other runs": {"core_hours": 275.66, "card_hours": 0.15}}}